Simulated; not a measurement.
{"formula": "Ag3Au8In", "space_group": "P2/m", "property": "Bader charges", "method": {"name": "r²SCAN, with Bader's analysis of the density", "program": "our DFT code", "known_error": "In our tests on over 100 crystals, our DFT code's and VASP's mean charges of an element differed by 0.01 e in the median, and by about 0.3 e at most, in perchlorates, where our DFT code's match a calculation with all the electrons."}, "notes": ["Sites are numbered by element in the order of the structure's list, and are given only where an element's atoms differ by 0.05 e or more.", "A Bader charge is not an oxidation state: in a salt it's usually smaller, and in an alloy it also counts how the atoms share the space.", "Our own script averages the atoms' charges, and gives any maximum of the density on a bond between two like atoms of a non-metal or metalloid to those atoms.", "Electrons between the atoms, as in an electride, count as an atom's unless the density has a maximum there.", "The values leave out spin–orbit coupling."], "structure": {"cell": {"a": 5.081, "b": 5.874, "c": 7.133, "beta": 90.28}, "sites": [["Ag", "1a", 0, 0, 0], ["Ag", "2m", 0.3351, 0, 0.3327], ["Au", "2j", 0.5, 0.2474, 0], ["Au", "2n", 0.3323, 0.5, 0.3353], ["Au", "4o", 0.1662, 0.2467, 0.6662], ["In", "1b", 0, 0.5, 0]], "relaxed_in": "r²SCAN", "starting_structure": "a calculated one from the Alexandria database"}, "values": {"mean_charges_e": {"Ag": 0.22, "Au": -0.19, "In": 0.88}, "charges_of_unlike_sites_e": {"Ag1": 0.15, "Ag2": 0.26, "Au1": -0.26, "Au2": -0.14, "Au3": -0.19}, "mean_basin_volumes_Å3": {"Ag": 15.7, "Au": 18.8, "In": 15.4}}, "ground_state": {"method": "r²SCAN", "program": "our DFT code", "energy_above_hull_meV_per_atom": 13, "magnetic_order": "none"}, "run_times": {"this_property": ["Our DFT code, r²SCAN single point with Bader charges (12 atoms, 420 k-points): 25 s on 16 vCPUs (AMD EPYC)."]}}